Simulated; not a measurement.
{"formula": "SrCu2GeSe4", "space_group": "Ama2", "property": "point defect", "of": {"defect": "Sr vacancy"}, "method": {"name": "HSE06 supercell at one k-point, with the atoms held where r²SCAN left them after a search in PBEsol, and corrected for its size", "program": "VASP 6.6.1, with our DFT code for the band gap and the permittivities, and pydefect 0.10.1 for the correction"}, "notes": ["Charges from +2 to −2 were calculated, in a supercell of 48 atoms whose images lie 10.8 Å apart. There, at one mean-value k-point, away from Γ, VASP relaxed 21 defect structures with PBEsol, and then, with r²SCAN, the best at each charge that the defect held. A relaxation stops, often at its first step in the second functional, once it is predicted to gain under 4 meV more in the first or 8 meV in the second, and that gain is counted. One that runs out of steps may have up to 50 meV left. The size correction (after Kumagai and Oba) uses a static permittivity of 11.5 to 12.7 by axis.", "At a charge of 0 or above, the vacancy's holes can bond the anions around it in many ways. So further starting structures brought those anions together, or moved one towards the empty site. The most promising new structures, if any, were also relaxed in r²SCAN, and count where it finds them clearly lower. A still lower one isn't ruled out.", "The remaining notes are on the crystal's structure and ground state.", "r²SCAN puts Cu's and Ag's filled d levels too high, so such a compound's gap is typically 0.6 to 1.1 eV too narrow, and can close."], "caution": "Some of these results are doubtful; see the notes after them.", "values": {"host_band_gap_eV": 1.7, "stable_charges": [0, -1, -2], "transition_levels": [{"charges": "0/-1", "above_valence_band_eV": null, "below_conduction_band_eV": null}, {"charges": "-1/-2", "above_valence_band_eV": null, "below_conduction_band_eV": null}]}, "structure": {"cell": {"a": 10.763, "b": 10.816, "c": 6.57}, "sites": [["Sr", "4a", 0, 0, 0], ["Cu", "8c", 0.1301, 0.2189, 0.4054], ["Ge", "4b", 0.25, 0.3536, 0.903], ["Se", "4b", 0.25, 0.0522, 0.2451], ["Se", "4b", 0.25, 0.3934, 0.2587], ["Se", "8c", 0.0765, 0.2471, 0.7589]], "relaxed_in": "r²SCAN", "starting_structure": "a calculated one from the Materials Project"}, "ground_state": {"method": "r²SCAN", "program": "our DFT code", "energy_above_hull_meV_per_atom": 12, "magnetic_order": "none"}, "notes_on_the_results": {"notes": ["VASP then ran HSE06 on three of the defect's structures and on the perfect cell, with the atoms held. Those are the states that were stable in r²SCAN or might become so, and the hybrid hasn't tested any other charge. The valence-band top is the perfect cell's highest level, moved by r²SCAN's step from its k-point to the true top, and the gap of 1.7 eV is HSE06's by our DFT code.", "A carrier is widely spread in the hybrid. In so small a cell its exchange with itself and the size correction then make its level too deep, so that isn't settled. In our tests such acceptors came out 0.15 to 0.35 eV deeper than measured.", "As the Fermi level rises through the gap, the defect's charge goes from 0 to −1, then −2. (0/−1) isn't settled, and came out 0.08 eV above the valence-band top and 1.62 eV below the conduction-band bottom. (−1/−2) isn't settled, and came out 0.43 eV above the valence-band top and 1.27 eV below the conduction-band bottom. No positive state was found to be stable in the gap.", "Counting from the valence-band top, the study from r²SCAN's energies, in the same gap, has (0/−1) not settled; (−1/−2) at 0.25 eV.", "At a charge of −2, its 8 nearest Se (at first 3.19 to 3.33 Å away) move by under 0.05 Å on average, and its 4 nearest Cu (at first 3.40 to 3.83 Å away) move about 0.05 Å inwards. At a charge of −1, with one unpaired electron, its 8 nearest Se (at first 3.19 to 3.33 Å away) move by under 0.05 Å on average, and its 4 nearest Cu (at first 3.40 to 3.83 Å away) move about 0.05 Å inwards. At a charge of 0, its 8 nearest Se (at first 3.19 to 3.33 Å away) move by up to 0.1 Å outwards and 0.1 Å inwards, and its 4 nearest Cu (at first 3.40 to 3.83 Å away) move about 0.05 Å inwards.", "At a charge of 0 and −1 a carrier has a wide orbital, which in so small a cell gains up to 0.11 eV too much by exchange with itself, so it may be bound that much less."], "on_the_method": {"known_error": "This sort of defect wasn't checked systematically, but donors' levels deeper than 0.1 eV were 0.3 eV from measured ones on average, and anion vacancies' 0.5 eV."}}, "run_times": {"this_property": ["Our DFT code, r²SCAN single point (16 atoms, 32 k-points): 11 s on 4 vCPUs (Intel Xeon 6975P-C).", "Our DFT code, HSE06 single point with band energies (16 atoms, 63 k-points, bands at 3 k-points): 6.8 min on 16 vCPUs (Intel Xeon).", "Our DFT code, r²SCAN single point with band energies (16 atoms, 63 k-points, bands at 4 k-points): 29 s on 4 vCPUs (Intel Xeon).", "Our DFT code, r²SCAN DFPT Γ-point phonons, permittivity and Born charges with their ground state (16 atoms, 75 k-points, 320-point k-mesh for the density and further k-points of its own for the field's response): 8.2 min on 16 vCPUs (AMD EPYC).", "pydefect, finite-size charge corrections, 11 runs: 2 to 3 s each on 4 vCPUs, summing to 25 s.", "Its runs, timed or not, include those on the perfect crystal, and the semilocal search for the defect's structures."]}}